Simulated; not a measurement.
{"formula": "Ca3In2O6", "space_group": "Pmc2_1", "property": "electronic permittivity and Born charges", "method": {"name": "HSE06 perturbation theory, with the ions held, on the structure from r²SCAN", "program": "dft", "known_error": "In our tests of HSE06 on 19 crystals without moments, the electronic permittivity was typically 2% from the measured one, and at worst 35% too low."}, "notes": ["The indices and the reflectance, at normal incidence, hold well below the gap and above the vibrations, and the polarisability is by Clausius and Mossotti's relation. A single permittivity is a mean over directions, and the single index and the reflectance follow from the mean electronic permittivity. The principal indices are listed lowest first, and the birefringence is their spread.", "Tensors have x along a and y in the plane of a and b, and a Born tensor is that of the atom at its site's listed position, with a row for each direction of the field. An element's sites are numbered in the structure's order.", "The structure's stability wasn't tested in HSE06.", "The remaining notes are on the crystal's structure and ground state.", "The gap in r²SCAN is typically 20 to 30% too narrow, by our tests."], "structure": {"cell": {"a": 3.22, "b": 10.916, "c": 16.593}, "sites": [["Ca", "2a", 0, 0.1092, 0.0013], ["Ca", "2a", 0, 0.1312, 0.3954], ["Ca", "2a", 0, 0.3714, 0.6928], ["Ca", "2b", 0.5, 0.1533, 0.1881], ["Ca", "2b", 0.5, 0.3405, 0.903], ["Ca", "2b", 0.5, 0.3868, 0.5], ["In", "2a", 0, 0.0972, 0.7735], ["In", "2a", 0, 0.3824, 0.088], ["In", "2a", 0, 0.4002, 0.3122], ["In", "2b", 0.5, 0.1261, 0.5937], ["O", "2a", 0, 0.0018, 0.1404], ["O", "2a", 0, 0.1995, 0.8792], ["O", "2a", 0, 0.2543, 0.5589], ["O", "2a", 0, 0.2952, 0.2063], ["O", "2a", 0, 0.4684, 0.9656], ["O", "2b", 0.5, 0.0396, 0.4799], ["O", "2b", 0.5, 0.033, 0.3018], ["O", "2b", 0.5, 0.2075, 0.7137], ["O", "2b", 0.5, 0.25, 0.0509], ["O", "2b", 0.5, 0.2954, 0.3728], ["O", "2b", 0.5, 0.4691, 0.7919], ["O", "2b", 0.5, 0.4896, 0.6198]], "relaxed_in": "r²SCAN", "starting_structure": "a calculated one from the Materials Project"}, "values": {"electronic_permittivity": 3.71, "refractive_index": 1.92, "principal_refractive_indices": [1.907, 1.909, 1.958], "birefringence": 0.05, "reflectance_below_the_gap": 0.1, "electronic_polarisability_Å3_per_formula_unit": 16.5, "electronic_permittivity_tensor": [[3.83, 0, 0], [0, 3.65, 0], [0, 0, 3.64]], "born_charges_e": [{"site": "Ca1", "mean": 2.41, "tensor": [[2.3, 0, 0], [0, 2.61, -0.04], [0, -0.22, 2.32]]}, {"site": "Ca2", "mean": 2.52, "tensor": [[2.59, 0, 0], [0, 2.42, 0.02], [0, -0.14, 2.53]]}, {"site": "Ca3", "mean": 2.5, "tensor": [[2.5, 0, 0], [0, 2.69, 0.06], [0, -0.02, 2.32]]}, {"site": "Ca4", "mean": 2.37, "tensor": [[2.25, 0, 0], [0, 2.85, -0.17], [0, -0.02, 2.0]]}, {"site": "Ca5", "mean": 2.32, "tensor": [[2.28, 0, 0], [0, 2.48, 0.05], [0, 0.27, 2.19]]}, {"site": "Ca6", "mean": 2.32, "tensor": [[2.25, 0, 0], [0, 2.45, -0.11], [0, -0.05, 2.27]]}, {"site": "In1", "mean": 3.18, "tensor": [[3.56, 0, 0], [0, 2.75, 0.16], [0, 0.13, 3.24]]}, {"site": "In2", "mean": 3.23, "tensor": [[3.53, 0, 0], [0, 2.94, -0.21], [0, -0.32, 3.22]]}, {"site": "In3", "mean": 3.17, "tensor": [[3.64, 0, 0], [0, 2.74, 0.2], [0, 0.29, 3.14]]}, {"site": "In4", "mean": 3.12, "tensor": [[3.47, 0, 0], [0, 2.85, -0.02], [0, 0.02, 3.05]]}, {"site": "O1", "mean": -2.31, "tensor": [[-2.41, 0, 0], [0, -2.33, -0.06], [0, -0.04, -2.2]]}, {"site": "O2", "mean": -2.23, "tensor": [[-1.92, 0, 0], [0, -2.21, -0.27], [0, -0.32, -2.56]]}, {"site": "O3", "mean": -2.28, "tensor": [[-2.52, 0, 0], [0, -2.39, 0.29], [0, 0.25, -1.93]]}, {"site": "O4", "mean": -2.2, "tensor": [[-1.88, 0, 0], [0, -2.2, -0.13], [0, -0.19, -2.54]]}, {"site": "O5", "mean": -2.29, "tensor": [[-2.2, 0, 0], [0, -2.24, 0.09], [0, 0.1, -2.44]]}, {"site": "O6", "mean": -2.24, "tensor": [[-2.29, 0, 0], [0, -2.14, -0.02], [0, 0.04, -2.28]]}, {"site": "O7", "mean": -2.27, "tensor": [[-2.56, 0, 0], [0, -2.19, -0.16], [0, -0.2, -2.05]]}, {"site": "O8", "mean": -2.25, "tensor": [[-2.44, 0, 0], [0, -2.17, 0.13], [0, 0.14, -2.15]]}, {"site": "O9", "mean": -2.33, "tensor": [[-2.52, 0, 0], [0, -2.43, -0.16], [0, -0.1, -2.04]]}, {"site": "O10", "mean": -2.29, "tensor": [[-2.54, 0, 0], [0, -2.19, 0.2], [0, 0.2, -2.13]]}, {"site": "O11", "mean": -2.19, "tensor": [[-2.51, 0, 0], [0, -2.1, -0.03], [0, -0.14, -1.96]]}, {"site": "O12", "mean": -2.25, "tensor": [[-2.58, 0, 0], [0, -2.2, 0.13], [0, 0.24, -1.99]]}]}, "ground_state": {"method": "r²SCAN", "program": "dft", "energy_above_hull_meV_per_atom": 30, "magnetic_order": "none"}, "run_times": {"this_property": ["HSE06 single point (44 atoms, 10 k-points): 55 s on 16 vCPUs (Intel Xeon).", "HSE06 DFPT permittivity and Born charges with their ground state (44 atoms, 10 k-points, further k-points of its own for the field's response): 5.8 min on 32 vCPUs (Intel Xeon).", "Together these used 3.4 vCPU-hours."]}}